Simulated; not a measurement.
{"formula": "AuSn5P4", "space_group": "I4/mmm", "property": "Bader charges", "method": {"name": "r²SCAN, with Bader's analysis of the density", "program": "our DFT code", "known_error": "In our tests on over 100 crystals, our DFT code's and VASP's mean charges of an element differed by 0.01 e in the median, and by about 0.3 e at most, in perchlorates, where our DFT code's match a calculation with all the electrons."}, "notes": ["Sites are numbered by element in the order of the structure's list, and are given only where an element's atoms differ by 0.05 e or more.", "A Bader charge is not an oxidation state: in a salt it's usually smaller, and in an alloy it also counts how the atoms share the space.", "Our own script averages the atoms' charges, and gives any maximum of the density on a bond between two like atoms of a non-metal or metalloid to those atoms.", "Electrons between the atoms, as in an electride, count as an atom's unless the density has a maximum there.", "The values leave out spin–orbit coupling."], "structure": {"cell": {"a": 3.944, "c": 27.982}, "sites": [["Au", "2a", 0, 0, 0], ["Sn", "2b", 0, 0, 0.5], ["Sn", "4e", 0, 0, 0.1024], ["Sn", "4e", 0, 0, 0.3001], ["P", "4e", 0, 0, 0.2001], ["P", "4e", 0, 0, 0.398]], "relaxed_in": "r²SCAN", "starting_structure": "a calculated one from the Alexandria database"}, "values": {"mean_charges_e": {"Au": -0.78, "Sn": 0.89, "P": -0.92}, "charges_of_unlike_sites_e": {"Sn1": 0.83, "Sn2": 0.89, "Sn3": 0.93}, "mean_basin_volumes_Å3": {"Au": 25.1, "Sn": 19.8, "P": 23.4}}, "ground_state": {"method": "r²SCAN", "program": "our DFT code", "energy_above_hull_meV_per_atom": 62, "magnetic_order": "none"}, "run_times": {"this_property": ["Our DFT code, r²SCAN single point with Bader charges (10 atoms, 400 k-points): 11 s on 4 vCPUs (AMD EPYC)."]}}